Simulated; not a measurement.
{"formula": "CsK4Br5", "space_group": "Immm", "property": "Bader charges", "method": {"name": "r²SCAN+rVV10, with Bader's analysis of the density", "program": "our DFT code", "known_error": "In our tests on over 100 crystals, our DFT code's and VASP's mean charges of an element differed by 0.01 e in the median, and by about 0.3 e at most, in perchlorates, where our DFT code's match a calculation with all the electrons."}, "notes": ["A Bader charge is not an oxidation state: in a salt it's usually smaller, and in an alloy it also counts how the atoms share the space.", "Our own script averages the atoms' charges, and gives any maximum of the density on a bond between two like atoms of a non-metal or metalloid to those atoms.", "The remaining notes are on the crystal's structure and ground state.", "The gap of a halide in r²SCAN+rVV10 is typically 25 to 35% too narrow, by our tests."], "values": {"mean_charges_e": {"Cs": 0.81, "K": 0.84, "Br": -0.84}, "mean_basin_volumes_Å3": {"Cs": 38.4, "K": 22.7, "Br": 48.7}}, "structure": {"cell": {"a": 4.691, "b": 6.745, "c": 23.736}, "sites": [["Cs", "2a", 0, 0, 0], ["K", "4i", 0, 0, 0.2056], ["K", "4i", 0, 0, 0.398], ["Br", "2d", 0.5, 0, 0.5], ["Br", "4j", 0.5, 0, 0.1116], ["Br", "4j", 0.5, 0, 0.302]], "relaxed_in": "r²SCAN+rVV10", "starting_structure": "a calculated one from the Alexandria database"}, "ground_state": {"method": "r²SCAN+rVV10", "program": "our DFT code", "energy_above_hull_meV_per_atom": 24, "magnetic_order": "none"}, "run_times": {"this_property": ["Our DFT code, r²SCAN+rVV10 single point with Bader charges (10 atoms, 120 k-points): 38 s on 4 vCPUs (Intel Xeon)."]}}